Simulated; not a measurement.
{"formula": "Bi2ZnB2O7", "space_group": "Pba2", "property": "large polarons", "method": {"name": "r²SCAN, by Fröhlich's model and Feynman's solution of it, from the band masses, the Born charges and the vibrations at Γ", "program": "dft", "known_error": "In our tests on six simple semiconductors and halides, the electrons' coupling lay within 20% of the value that follows from measurements in five (listed by Devreese, arXiv:cond-mat/0004497) and was half of it in CuCl (whose measured phonon we took from memory), and holes, edges of d or f bands and compounds of Pb, Bi or Po weren't tested."}, "notes": ["Spin–orbit coupling is left out. Where an edge is made of the levels of Bi, other than s levels, it can change that carrier's mass severalfold, and the other values change with the mass.", "Masses are in electron masses, at the polar phonons' energy from each band edge, and α is the Fröhlich coupling. The model leaves out short-range forces, which can trap a carrier whatever its α.", "Here k is in the reciprocal vectors of the cell that is given.", "The remaining notes are on the crystal's structure and ground state.", "With spin–orbit coupling a gap in r²SCAN is usually too narrow, so it needn't be nearer the real one than the gap without."], "caution": "Some of these results are doubtful; see the notes after them.", "values": {"electron_frohlich_coupling": 2.23, "electron_polaron_binding_meV": 115, "electron_polaron_mass_m_e": 0.75, "hole_frohlich_coupling": 7.51, "hole_polaron_binding_meV": null, "hole_polaron_mass_m_e": null, "mean_longitudinal_polar_phonon_meV": 50}, "structure": {"cell": {"a": 10.832, "b": 11.007, "c": 4.903}, "sites": [["Bi", "4c", 0.0155, 0.1873, 0], ["Bi", "4c", 0.1801, 0.5326, -0.0025], ["Zn", "4c", 0.241, 0.2597, 0.5087], ["B", "4c", 0.0151, 0.6271, 0.4552], ["B", "4c", 0.1158, 0.9801, 0.495], ["O", "2a", 0, 0, 0.6196], ["O", "2b", 0, 0.5, 0.3651], ["O", "4c", 0.0214, 0.6411, 0.751], ["O", "4c", 0.086, 0.298, 0.3315], ["O", "4c", 0.1306, 0.672, 0.3134], ["O", "4c", 0.1346, 0.0233, 0.2399], ["O", "4c", 0.198, 0.9157, 0.6429], ["O", "4c", 0.2, 0.175, 0.8421]], "relaxed_in": "r²SCAN", "starting_structure": "a measured one from the Crystallography Open Database"}, "ground_state": {"method": "r²SCAN", "program": "dft", "energy_above_hull_meV_per_atom": 0, "magnetic_order": "none"}, "notes_on_the_results": {"notes": ["ε∞ is 4.27 and ε₀ is 19.8, and 1/ε∞ − 1/ε₀, as a mean over directions, is 0.181. The longitudinal polar modes that screen most lie between 20 and 126 meV. One mean stands for them only roughly.", "Electrons, at the zone-boundary point k = (0, 0, 0.5): the conductivity mass is 0.48, and α uses ⟨√m⟩² = 0.48. Summed over the polar modes, α is 2.23, and with a mean phonon of 50 meV the length √(ħ/2mω) is 12.6 Å. The polaron is bound by 115 meV, and its mass is 0.75.", "Holes, at Γ: the conductivity mass is 5.3, and α uses ⟨√m⟩² = 5.4. Summed over the polar modes, α is 7.51, and with a mean phonon of 50 meV the length √(ħ/2mω) is 3.8 Å. The polaron is bound by 443 meV, and its mass is 120. The polaron's binding and mass count as no value, since so strongly coupled a carrier may well trap itself and hop, which a large polaron's model doesn't describe.", "The remaining notes are on the crystal's structure and ground state.", "The ground state's band edges weren't searched for again with spin–orbit coupling, so its gap with that may be too wide.", "Without spin–orbit coupling, a wide gap in r²SCAN of an oxide of Bi is typically within about 10% of the measured edge of absorption."]}, "run_times": {"this_property": ["r²SCAN DFPT Γ-point phonons, permittivity and Born charges with their ground state (48 atoms, 16 k-points, further k-points of its own for the field's response): 4.3 min on 16 vCPUs (AMD EPYC).", "r²SCAN single point with band energies, 2 runs (48 atoms, 16 k-points, bands at 56 k-points): 39 to 43 s each on 16 vCPUs (AMD EPYC).", "Together these used 91 vCPU-minutes."]}}